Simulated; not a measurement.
{"material": "TiGe₂ on AlN(10-10)", "family": "contacts to nitride semiconductors", "design": {"semiconductor": "AlN", "face": "(10-10)", "contact": "TiGe2"}, "name": "TiGe₂ on AlN(10-10)", "semiconductor": "AlN", "semiconductor_face": "(10-10)", "contact": "TiGe2", "contact_structure": "C54", "contact_space_group": "Fddd", "spin": "none, so any magnetic order is left out", "terminating_element": null, "segregated_element": null, "method": "Periodic cells of alternating semiconductor and contact, each with two interfaces and its own orientation of the contact, which takes the strain. The learned potential PET-MAD chose each cell's endings and arrangement. Our DFT code then relaxed all but the semiconductor's middle in r²SCAN (PAW, 480 eV). A barrier joins r²SCAN's Fermi level to the bulk's HSE06 band edges through the electrostatic potential in that middle, with spin–orbit coupling in the valence edge. It and the interface energy are means of the cell's two interfaces. The interface energy is against the bulk semiconductor and the strained contact, whose strain energy is the learned potential's, at the chemical potentials given, which are in the middle of any range that is left free, and against the pure element for any added atoms. That with no reservoir has each cell at the potentials that favour it least, of those that the two crystals allow. A relaxation has settled once its forces are under 0.12 eV/Å and the next step promises under 0.03 eV, or once they are under 0.35 eV/Å and two steps have gained under 0.03 eV.", "check_against_measurements": {"summary": "This method failed its comparison with measurements on such contacts. Against published electron barriers of 13 contacts on GaN and AlN, it was 1.16 eV off (root mean square), though studies of n-type and p-type layers differ by more than that among themselves. Within one study, the difference between two contacts was 1.00 eV off, which is worse than the 0.42 eV of predicting none. AlGaN₂, BN, most compounds and interface energies are unchecked. That comparison came before the search was made to favour stoichiometric faces, and a rerun of most of its cases was still worse than predicting none. The calculated gaps of GaN and AlN are 3.15 and 5.61 eV, against a measured 3.43 (Liu et al., MRS Proceedings) and 6.02 (Physical Review B 82, 075208, 2010). So these values are this method's, and aren't known to be a real contact's.", "properties": {}}, "notes": ["with one cell, the barrier is that of the arrangement found, and another search could give a different one", "every interface is clean and at 0 K; the search lets the outer 3 to 4 Å of each crystal mix, which for a reactive metal can take up most or all of the contact, as that may be only 11 Å thick", "the search is short and can miss the lowest arrangement, and the barriers have no image lowering or band bending", "the k-mesh is shifted to leave out the zone's centre, so states at a band's very edge aren't sampled; a negative barrier means that the Fermi level lies in the band, and its size is rough", "VASP supplied the band edges' small steps from the k-mesh to the true extrema, and the spin–orbit shift", "in choosing the cells, any more or less N than a stoichiometric face has was priced at whichever end of the semiconductor's range of chemical potentials favours it least"], "electron_barrier_eV": 2.17, "hole_barrier_eV": 3.44, "hse06_band_gap_eV": 5.61, "interface_energy_J_per_m2": 1.4, "interface_energy_with_no_reservoir_J_per_m2": 1.71, "values_are": "means over the cells", "cells_without_a_result": 0, "barrier_standard_error_eV": 0.27, "barrier_standard_error_is": "from the 0.27 eV by which such a contact's cells usually scatter", "chemical_potentials_against_the_elements_eV": {"Al": -1.63, "N": -1.63, "Ti": -0.6, "Ge": -0.3}, "cells": [{"contact_face": "(011)", "contact_strains_percent": [1.2, -1.3], "area_angstrom2": 30.9, "formula": "Al36Ge16N36Ti10", "electron_barrier_eV": 2.17, "hole_barrier_eV": 3.44, "interface_energy_J_per_m2": 1.4, "k_mesh": [6, 4, 1], "largest_force_eV_per_angstrom": 0.079, "relaxation_settled": true, "thickest_mixed_layer_angstrom": 0.0, "contact_atoms": 26, "contact_atoms_over_3.6_angstrom_from_the_semiconductors": 18, "structure_from_the_learned_potential": {"lattice_angstrom": [[0.0, 4.974, 0.0], [-6.212, 0.0, 0.0], [-1.84, -2.482, 38.255]], "species": ["Ti", "Ti", "Ge", "Ge", "Ge", "Ge", "Ti", "Ti", "Al", "N", "N", "Al", "N", "N", "Al", "Al", "N", "N", "Al", "Al", "N", "N", "Al", "Al", "Al", "N", "Al", "N", "Al", "N", "Al", "N", "Al", "N", "Al", "N", "Al", "N", "Al", "N", "Al", "N", "Al", "N", "Al", "N", "Al", "N", "Al", "N", "Al", "N", "Al", "N", "Al", "N", "Al", "N", "Al", "N", "Al", "N", "Al", "N", "Al", "Al", "N", "N", "Al", "Al", "N", "N", "Al", "Al", "N", "N", "Al", "N", "N", "Al", "Ti", "Ti", "Ge", "Ge", "Ge", "Ge", "Ti", "Ti", "Ge", "Ge", "Ge", "Ge", "Ti", "Ti", "Ge", "Ge", "Ge", "Ge"], "cartesian_positions_angstrom": [[-2.959, 0.9, -16.065], [-6.065, 4.623, -16.045], [-5.075, 2.023, -15.052], [-2.013, 3.538, -15.021], [-3.995, 4.81, -13.779], [-0.822, 0.742, -13.692], [-6.193, 3.248, -13.171], [-3.078, 2.317, -13.102], [-3.132, 4.928, -11.24], [-3.084, 3.03, -11.229], [-6.191, 3.137, -11.199], [-0.024, 0.072, -11.172], [-4.66, 0.601, -10.326], [-1.59, 0.599, -10.325], [-4.647, 2.493, -10.305], [-1.54, 2.493, -10.305], [-4.654, 3.083, -8.536], [-1.551, 3.082, -8.535], [-4.66, 4.979, -8.498], [-1.563, 4.977, -8.496], [-0.004, 0.599, -7.635], [-3.111, 0.598, -7.626], [-6.21, 2.497, -7.616], [-3.104, 2.494, -7.614], [-0.0, 0.013, -5.818], [0.001, 3.088, -5.841], [-3.106, 0.012, -5.815], [-3.105, 3.088, -5.839], [-1.553, 2.501, -4.931], [-1.553, 0.602, -4.931], [-4.659, 2.501, -4.931], [-4.659, 0.602, -4.931], [-4.659, 0.014, -3.138], [-4.659, 3.089, -3.138], [-1.553, 0.014, -3.138], [-1.553, 3.089, -3.138], [0.0, 2.501, -2.242], [0.0, 0.602, -2.242], [-3.106, 2.501, -2.242], [-3.106, 0.602, -2.242], [-3.106, 0.014, -0.448], [-3.106, 3.089, -0.448], [0.0, 0.014, -0.448], [0.0, 3.089, -0.448], [-4.659, 2.501, 0.448], [-4.659, 0.602, 0.448], [-1.553, 2.501, 0.448], [-1.553, 0.602, 0.448], [-1.553, 0.014, 2.242], [-1.553, 3.089, 2.242], [-4.659, 0.014, 2.242], [-4.659, 3.089, 2.242], [-3.106, 2.501, 3.138], [-3.106, 0.602, 3.138], [0.0, 2.501, 3.138], [0.0, 0.602, 3.138], [0.0, 0.014, 4.931], [0.0, 3.089, 4.931], [-3.106, 0.014, 4.931], [-3.106, 3.089, 4.931], [-1.552, 2.501, 5.818], [-1.554, 0.602, 5.841], [-4.658, 2.5, 5.815], [-4.66, 0.602, 5.839], [-4.661, 4.982, 7.613], [-1.555, 4.985, 7.616], [-4.654, 3.086, 7.626], [-1.549, 3.087, 7.635], [-6.201, 2.492, 8.496], [-3.105, 2.493, 8.498], [-0.003, 0.597, 8.534], [-3.112, 0.598, 8.535], [-0.012, 4.982, 10.304], [-3.117, 4.98, 10.304], [-3.104, 3.089, 10.325], [-6.174, 3.087, 10.325], [-1.53, 2.56, 11.169], [-1.574, 0.652, 11.198], [-4.68, 0.545, 11.227], [-4.632, 2.443, 11.241], [-4.697, 4.807, 13.101], [-1.574, 0.764, 13.17], [-0.758, 3.235, 13.694], [-3.791, 2.32, 13.782], [-5.766, 1.051, 15.025], [-2.704, 4.515, 15.054], [-1.716, 2.139, 16.046], [-4.819, 3.392, 16.068], [-3.781, 0.908, 17.067], [-0.67, 4.632, 17.048], [-5.85, 2.135, 18.122], [-2.732, 3.397, 18.111], [-4.81, 4.632, 19.128], [-1.703, 0.888, 19.13], [-0.679, 3.399, 20.146], [-3.771, 2.136, 20.137], [-2.738, 4.634, 21.215], [-5.84, 0.908, 21.193]]}, "structure_relaxed_in_r2scan": {"lattice_angstrom": [[0.0, 4.974, 0.0], [-6.212, 0.0, 0.0], [-1.983, -2.489, 38.159]], "species": ["Ti", "Ti", "Ge", "Ge", "Ge", "Ge", "Ti", "Ti", "Al", "N", "N", "Al", "N", "N", "Al", "Al", "N", "N", "Al", "Al", "N", "N", "Al", "Al", "Al", "N", "Al", "N", "Al", "N", "Al", "N", "Al", "N", "Al", "N", "Al", "N", "Al", "N", "Al", "N", "Al", "N", "Al", "N", "Al", "N", "Al", "N", "Al", "N", "Al", "N", "Al", "N", "Al", "N", "Al", "N", "Al", "N", "Al", "N", "Al", "Al", "N", "N", "Al", "Al", "N", "N", "Al", "Al", "N", "N", "Al", "N", "N", "Al", "Ti", "Ti", "Ge", "Ge", "Ge", "Ge", "Ti", "Ti", "Ge", "Ge", "Ge", "Ge", "Ti", "Ti", "Ge", "Ge", "Ge", "Ge"], "cartesian_positions_angstrom": [[-2.899, 0.91, -16.013], [-6.018, 4.625, -16.016], [-5.024, 2.071, -15.03], [-1.957, 3.469, -15.021], [-4.01, 4.769, -13.827], [-0.859, 0.794, -13.732], [-6.138, 3.306, -13.169], [-3.015, 2.269, -13.092], [-3.14, 4.951, -11.267], [-3.087, 3.051, -11.223], [-6.198, 3.154, -11.191], [-0.036, 0.092, -11.178], [-4.672, 0.617, -10.313], [-1.596, 0.613, -10.302], [-4.649, 2.508, -10.331], [-1.543, 2.507, -10.323], [-4.656, 3.09, -8.53], [-1.553, 3.089, -8.525], [-4.665, 4.986, -8.518], [-1.566, 4.985, -8.511], [-0.007, 0.603, -7.626], [-3.115, 0.602, -7.619], [-6.211, 2.502, -7.627], [-3.107, 2.5, -7.625], [-0.001, 0.015, -5.828], [0.001, 3.089, -5.834], [-3.108, 0.013, -5.826], [-3.106, 3.088, -5.832], [-1.553, 2.501, -4.931], [-1.553, 0.602, -4.931], [-4.659, 2.501, -4.931], [-4.659, 0.602, -4.931], [-4.659, 0.014, -3.138], [-4.659, 3.089, -3.138], [-1.553, 0.014, -3.138], [-1.553, 3.089, -3.138], [0.0, 2.501, -2.242], [0.0, 0.602, -2.242], [-3.106, 2.501, -2.242], [-3.106, 0.602, -2.242], [-3.106, 0.014, -0.448], [-3.106, 3.089, -0.448], [0.0, 0.014, -0.448], [0.0, 3.089, -0.448], [-4.659, 2.501, 0.448], [-4.659, 0.602, 0.448], [-1.553, 2.501, 0.448], [-1.553, 0.602, 0.448], [-1.553, 0.014, 2.242], [-1.553, 3.089, 2.242], [-4.659, 0.014, 2.242], [-4.659, 3.089, 2.242], [-3.106, 2.501, 3.138], [-3.106, 0.602, 3.138], [0.0, 2.501, 3.138], [0.0, 0.602, 3.138], [0.0, 0.014, 4.931], [0.0, 3.089, 4.931], [-3.106, 0.014, 4.931], [-3.106, 3.089, 4.931], [-1.552, 2.502, 5.829], [-1.553, 0.602, 5.834], [-4.657, 2.5, 5.826], [-4.659, 0.602, 5.832], [-4.657, 4.987, 7.626], [-1.552, 4.989, 7.627], [-4.649, 3.088, 7.62], [-1.545, 3.09, 7.627], [-6.197, 2.498, 8.512], [-3.099, 2.5, 8.519], [0.002, 0.602, 8.526], [-3.108, 0.603, 8.53], [-0.006, 4.993, 10.325], [-3.113, 4.995, 10.331], [-3.091, 3.104, 10.315], [-6.167, 3.1, 10.303], [-1.515, 2.578, 11.179], [-1.564, 0.666, 11.192], [-4.675, 0.564, 11.225], [-4.624, 2.464, 11.269], [-4.733, 4.754, 13.093], [-1.608, 0.819, 13.17], [-0.676, 3.28, 13.732], [-3.734, 2.281, 13.828], [-5.787, 0.98, 15.023], [-2.72, 4.557, 15.032], [-1.726, 2.137, 16.018], [-4.844, 3.394, 16.016], [-3.777, 0.932, 17.063], [-0.674, 4.61, 17.045], [-5.897, 2.138, 18.047], [-2.788, 3.4, 18.046], [-4.864, 4.63, 19.08], [-1.758, 0.901, 19.08], [-0.726, 3.4, 20.115], [-3.83, 2.138, 20.113], [-2.841, 4.61, 21.115], [-5.95, 0.931, 21.098]]}}], "notes_on_the_results": {"notes": ["the search could add or remove atoms at the chemical potentials given, as if from a reservoir, and the interface energy includes what that gained; had the two crystals been their only source, with pure elements left over, the same cells would give 1.71 J/m², or less if those elements reacted in turn"]}, "run_times": ["structure search with the learned potential PET-MAD, 3 runs (98 to 156 atoms): 509 to 1,062 s each on 16 vCPUs (AMD EPYC).", "r²SCAN relaxation in our DFT code (98 atoms): 107 s on 16 vCPUs (AMD EPYC).", "r²SCAN single point in our DFT code (98 atoms): 134 s on 16 vCPUs (AMD EPYC)."]}